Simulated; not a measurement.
{"formula": "Li5TaO5", "space_group": "C2/m", "property": "point defect", "of": {"defect": "F on O's site", "site": ["O", "4i", 0.1569, 0, 0.8177]}, "method": {"name": "HSE06 supercell at one k-point, with the atoms held where r²SCAN left them after a search in PBEsol, and corrected for its size", "program": "VASP 6.6.1, with our DFT code for the band gap and the permittivities, and pydefect 0.10.1 for the correction", "known_error": "Twenty donors' levels were 0.13 eV from measured ones on average, but the eight deeper than 0.1 eV were 0.3 off and the worst 1.2."}, "notes": ["Charges from +1 to −1 were calculated, in a supercell of 88 atoms whose images lie 9.7 Å apart. There, at one mean-value k-point, away from Γ, VASP relaxed twelve defect structures with PBEsol, and then, with r²SCAN, the best at each charge that the defect held. A relaxation stops, often at its first step in the second functional, once it is predicted to gain under 4 meV more in the first or 8 meV in the second, and that gain is counted. One that runs out of steps may have up to 50 meV left. The size correction (after Kumagai and Oba) uses a static permittivity of 12 to 33 by axis. Of three sites it is on the one that is lowest at a charge of +1, by 0.27 and 0.70 eV in PBEsol. Its other charges were started only there, and on another site its levels may differ.", "Only the nearest neighbours are listed, so longer bonds may be left out.", "In such a compound of Ta, HSE06's gap may be too wide as well as too narrow, and the levels' depths err with it.", "The remaining notes are on the crystal's structure and ground state.", "In a wide-gap oxide of Ti, V, Nb, Ta, Mo or W, the gap in r²SCAN is typically 0 to 15% below the measured edge of absorption, by our tests."], "caution": "Some of these results are doubtful; see the notes after them.", "values": {"host_band_gap_eV": 5.37, "stable_charges": [1, 0], "further_charges_may_be_stable": true, "transition_levels": [{"charges": "+1/0", "above_valence_band_eV": null, "below_conduction_band_eV": null}]}, "structure": {"cell": {"a": 9.709, "b": 3.993, "c": 5.794, "beta": 108.64}, "sites": [["Li", "2a", 0, 0, 0], ["Li", "4i", 0.2856, 0, 0.1535], ["Li", "4i", 0.3081, 0, 0.6393], ["Ta", "2c", 0, 0, 0.5], ["O", "2d", 0, 0.5, 0.5], ["O", "4i", 0.1459, 0, 0.3265], ["O", "4i", 0.1569, 0, 0.8177]], "relaxed_in": "r²SCAN", "starting_structure": "a calculated one from the Materials Project"}, "ground_state": {"method": "r²SCAN", "program": "our DFT code", "energy_above_hull_meV_per_atom": 4, "magnetic_order": "none"}, "notes_on_the_results": {"notes": ["VASP then ran HSE06 on two of the defect's structures and on the perfect cell, with the atoms held. Those are the states that were stable in r²SCAN or might become so, and the hybrid hasn't tested any other charge. The valence-band top is the perfect cell's highest level, moved by r²SCAN's step from its k-point to the true top, and the gap of 5.4 eV is HSE06's by our DFT code. These values leave out spin–orbit coupling, which narrows the ground state's gap by 0.05 eV.", "As the Fermi level rises through the gap, the defect's charge goes from +1 to 0. (+1/0) isn't settled: at a charge of 0, the study in r²SCAN, with self-interaction taken out, traps its electron, and the hybrid binds it less than that study does, and by under 0.6 eV if at all, on a structure from that study. It isn't known whether the defect can turn negative.", "Counting from the valence-band top, the study from r²SCAN's energies, in the same gap, has (+1/0) at 4.48 eV. That study's energy at a charge of 0 isn't plain r²SCAN's, whose self-interaction tends to spread a carrier. The trapped electron's energy is taken from its orbital, as calculated in the same structure without that carrier.", "At a charge of +1, it has 5 Li at 1.99 to 2.31 Å and 1 Ta at 2.24 Å, where O had 5 Li at 1.95 to 2.11 Å and 1 Ta at 1.98 Å.", "With self-interaction taken out, the study in r²SCAN traps an electron 0.88 eV from the conduction-band bottom, at a charge of 0. Methods can differ by half an eV or more on such a carrier, even on one structure.", "At a charge of −1 the extra electrons spread widely from each of the search's usual starting structures that settled in PBEsol, whose conduction band lies too low. So four distorted starting structures were relaxed again at a k-point where that band lies 0.21 eV higher. None gave a settled structure with those electrons localised in the gap. A DX centre isn't ruled out.", "These further numbers aren't settled. A state at a charge of 0 isn't counted, since a carrier is bound less than in r²SCAN with its self-interaction taken out. If it is counted, then by HSE06's own states, at +1 and 0, (+1/0) lies 0.32 eV below the conduction-band bottom.", "No starting structure put a second electron into the first one's distortion, so a state with two may lie lower than any here, which would deepen its level or add one.", "The remaining notes are on the crystal's structure and ground state.", "Learned potentials relaxed some other structures of this formula and put them higher, and DFT didn't calculate them, so one may still be lower."]}, "run_times": {"this_property": ["Our DFT code, r²SCAN single point (11 atoms, 100 k-points): 6 s on 4 vCPUs (AMD EPYC).", "Our DFT code, HSE06 single point with band energies (11 atoms, 50 k-points, bands at 5 k-points): 25 s on 16 vCPUs (AMD EPYC).", "Our DFT code, r²SCAN single point with band energies (11 atoms, 240 k-points, bands at 4 k-points): 8 s on 4 vCPUs (AMD EPYC).", "Our DFT code, r²SCAN DFPT Γ-point phonons, permittivity and Born charges with their ground state (11 atoms, 100 k-points, further k-points of its own for the field's response): 19 s on 16 vCPUs (AMD EPYC).", "pydefect, finite-size charge corrections, 15 runs: 2 to 4 s each on 4 vCPUs, summing to 39 s.", "Its runs, timed or not, include those on the perfect crystal, and the semilocal search for the defect's structures."]}}